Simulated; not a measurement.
{"material": "amorphous Ga₀.₇Hf₀.₃O₁.₂N₀.₃ on GaN", "family": "amorphous insulators on GaN and silicon carbide", "design": {"channel": "GaN", "host": "Ga", "guest": "Hf", "share": 0.3, "nitrogen": 0.2}, "what": "one periodic stack of amorphous Ga₀.₇Hf₀.₃O₁.₂N₀.₃ and GaN(0001), with two interfaces", "formula": "Ga155Hf15H18N137O66", "method": "Quenched from the melt with the learned potential PET-MAD, and partly relaxed in r²SCAN with the channel's inner planes held. The barriers use this stack's line-up, HSE06 edges for the channel, and dielectric-dependent PBE0 edges for the vibrating glass. The channel is two mirrored halves, whose backs are capped with hydrogen and face each other across a gap.", "check_against_measurements": {"summary": "Barriers for holes were compared with 18 photoemission values from three groups, mostly of simple oxides on GaN. A change of insulator within one group's values was 0.63 eV off, against 1.03 eV for predicting no change, but among the metal oxides alone it was hardly better than predicting no change. Barriers for electrons failed the same check (1.6 eV off, no better than no change), and oxynitrides, the interface's own dipole and the other properties are unchecked.", "properties": {"barrier for holes": {"bar": "missed, with an error in a change of 0.63 eV, where 0.5 was allowed and predicting no change gives 1.03", "least_change_taken_as_resolved": "0.65 eV"}}, "failed": {"barrier for electrons": "an error in a change of 1.63 eV, against a bar of 0.50 and 1.60 for predicting no change"}}, "known_limit": "Against 12 measured cases on GaN and SiC, ten of this method's conduction edges were within about 0.8 eV, as often high as low. MgO's was about 3 eV too low, and that of an oxide of Al and Ti 1.5 eV too high. So a change in the barrier for electrons between insulators was no better than predicting none.", "caveats": ["By our own rule, a cell is partly crystallised if its cations' strongest Bragg peak is over half a perfect crystal's. Glassy ones have 0.15 to 0.4 of it, and some lie between.", "The hybrid's gaps of these glasses can miss those of real films by about 2 eV either way. Silica's is 9.9 eV against a measured 8.9 (Afanas'ev and Stesmans, 2000), and MgO's barriers on GaN are 2.3 eV for holes and 0.1 for electrons, against a measured 1.2 and 2.8 (Supardan and colleagues, 2019)."], "against_photoemission": "This very pair wasn't compared. In the check's Ga₂O₃ on GaN, the insulator's conduction edge over the channel's valence edge is 0.38 eV below one group's measured value, and the barrier for holes is within 0.1 eV of one group's measured value. Nitrogen moves the valence edge, and this design may miss by another amount.", "quench_ps": 13.8, "partly_crystallised": false, "strongest_bragg_peak_of_the_cations": 0.355, "barriers_ev": {"electrons": 0.666, "holes": 0.491}, "r2scan_gap_at_one_k_point_ev": 1.664, "largest_force_left_ev_angstrom": 0.148, "structure_from_learned_potential": {"lattice_angstrom": [[9.567, 5.524, 0.0], [-9.567, 5.524, 0.0], [0.0, 0.0, 46.538]], "sites_fractional": [["Ga", 0.0013, 0.4896, 0.6052], ["Ga", 0.1622, 0.8272, 0.6026], ["Ga", 0.9999, 0.9916, 0.6015], ["Ga", 0.1678, 0.3258, 0.602], ["Ga", 0.3316, 0.6595, 0.6027], ["Ga", 0.3361, 0.1588, 0.6039], ["Ga", 0.5007, 0.4917, 0.601], ["Ga", 0.6622, 0.8215, 0.6019], ["Ga", 0.4976, 0.989, 0.6037], ["Ga", 0.6681, 0.3252, 0.6035], ["Ga", 0.8331, 0.6594, 0.6048], ["Ga", 0.8328, 0.1568, 0.6002], ["N", 0.1637, 0.6598, 0.59], ["N", 0.3326, 0.9925, 0.5895], ["N", 0.1701, 0.16, 0.5895], ["N", 0.3335, 0.4934, 0.589], ["N", 0.4976, 0.8255, 0.5886], ["N", 0.5012, 0.3238, 0.5891], ["N", 0.6682, 0.6582, 0.5885], ["N", 0.8306, 0.9889, 0.5885], ["N", 0.664, 0.1574, 0.5896], ["N", 0.8349, 0.4926, 0.5906], ["N", 0.9962, 0.8246, 0.5886], ["N", 0.0007, 0.3263, 0.5885], ["Ga", 0.1659, 0.6656, 0.5476], ["Ga", 0.3333, 0.9992, 0.5474], ["Ga", 0.1677, 0.166, 0.5472], ["Ga", 0.3335, 0.4995, 0.547], ["Ga", 0.4996, 0.8326, 0.547], ["Ga", 0.5002, 0.3316, 0.5471], ["Ga", 0.6677, 0.6658, 0.5469], ["Ga", 0.8329, 0.9981, 0.5467], ["Ga", 0.6656, 0.1655, 0.5472], ["Ga", 0.8339, 0.4995, 0.5481], ["Ga", 0.9991, 0.8316, 0.547], ["Ga", 0.0005, 0.3336, 0.5469], ["N", 0.0, 0.5, 0.5333], ["N", 0.1667, 0.8333, 0.5333], ["N", 0.0, 0.0, 0.5333], ["N", 0.1667, 0.3333, 0.5333], ["N", 0.3333, 0.6667, 0.5333], ["N", 0.3333, 0.1667, 0.5333], ["N", 0.5, 0.5, 0.5333], ["N", 0.6667, 0.8333, 0.5333], ["N", 0.5, 0.0, 0.5333], ["N", 0.6667, 0.3333, 0.5333], ["N", 0.8333, 0.6667, 0.5333], ["N", 0.8333, 0.1667, 0.5333], ["Ga", 0.0, 0.5, 0.4913], ["Ga", 0.1667, 0.8333, 0.4913], ["Ga", 0.0, 0.0, 0.4913], ["Ga", 0.1667, 0.3333, 0.4913], ["Ga", 0.3333, 0.6667, 0.4913], ["Ga", 0.3333, 0.1667, 0.4913], ["Ga", 0.5, 0.5, 0.4913], ["Ga", 0.6667, 0.8333, 0.4913], ["Ga", 0.5, 0.0, 0.4913], ["Ga", 0.6667, 0.3333, 0.4913], ["Ga", 0.8333, 0.6667, 0.4913], ["Ga", 0.8333, 0.1667, 0.4913], ["N", 0.1667, 0.6667, 0.4775], ["N", 0.3333, 1.0, 0.4775], ["N", 0.1667, 0.1667, 0.4775], ["N", 0.3333, 0.5, 0.4775], ["N", 0.5, 0.8333, 0.4775], ["N", 0.5, 0.3333, 0.4775], ["N", 0.6667, 0.6667, 0.4775], ["N", 0.8333, 1.0, 0.4775], ["N", 0.6667, 0.1667, 0.4775], ["N", 0.8333, 0.5, 0.4775], ["N", 0.0, 0.8333, 0.4775], ["N", 1.0, 0.3333, 0.4775], ["Ga", 0.1667, 0.6667, 0.4355], ["Ga", 0.3333, 1.0, 0.4355], ["Ga", 0.1667, 0.1667, 0.4355], ["Ga", 0.3333, 0.5, 0.4355], ["Ga", 0.5, 0.8333, 0.4355], ["Ga", 0.5, 0.3333, 0.4355], ["Ga", 0.6667, 0.6667, 0.4355], ["Ga", 0.8333, 1.0, 0.4355], ["Ga", 0.6667, 0.1667, 0.4355], ["Ga", 0.8333, 0.5, 0.4355], ["Ga", 0.0, 0.8333, 0.4355], ["Ga", 1.0, 0.3333, 0.4355], ["N", 0.0, 0.5, 0.4217], ["N", 0.1667, 0.8333, 0.4217], ["N", 0.0, 0.0, 0.4217], ["N", 0.1667, 0.3333, 0.4217], ["N", 0.3333, 0.6667, 0.4217], ["N", 0.3333, 0.1667, 0.4217], ["N", 0.5, 0.5, 0.4217], ["N", 0.6667, 0.8333, 0.4217], ["N", 0.5, 0.0, 0.4217], ["N", 0.6667, 0.3333, 0.4217], ["N", 0.8333, 0.6667, 0.4217], ["N", 0.8333, 0.1667, 0.4217], ["Ga", 0.0, 0.5, 0.3797], ["Ga", 0.1667, 0.8333, 0.3797], ["Ga", 0.0, 0.0, 0.3797], ["Ga", 0.1667, 0.3333, 0.3797], ["Ga", 0.3333, 0.6667, 0.3797], ["Ga", 0.3333, 0.1667, 0.3797], ["Ga", 0.5, 0.5, 0.3797], ["Ga", 0.6667, 0.8333, 0.3797], ["Ga", 0.5, 0.0, 0.3797], ["Ga", 0.6667, 0.3333, 0.3797], ["Ga", 0.8333, 0.6667, 0.3797], ["Ga", 0.8333, 0.1667, 0.3797], ["N", 0.1667, 0.6667, 0.3659], ["N", 0.3333, 1.0, 0.3659], ["N", 0.1667, 0.1667, 0.3659], ["N", 0.3333, 0.5, 0.3659], ["N", 0.5, 0.8333, 0.3659], ["N", 0.5, 0.3333, 0.3659], ["N", 0.6667, 0.6667, 0.3659], ["N", 0.8333, 1.0, 0.3659], ["N", 0.6667, 0.1667, 0.3659], ["N", 0.8333, 0.5, 0.3659], ["N", 0.0, 0.8333, 0.3659], ["N", 1.0, 0.3333, 0.3659], ["H", 0.3333, 1.0, 0.344], ["H", 0.1667, 0.1667, 0.344], ["H", 0.3333, 0.5, 0.344], ["H", 0.5, 0.8333, 0.344], ["H", 0.6667, 0.6667, 0.344], ["H", 0.6667, 0.1667, 0.344], ["H", 0.8333, 0.5, 0.344], ["H", 0.0, 0.8333, 0.344], ["H", 1.0, 0.3333, 0.344], ["Ga", 0.0038, 0.5094, 0.0008], ["Ga", 0.1743, 0.8425, 0.9974], ["Ga", 0.0016, 0.0049, 0.0006], ["Ga", 0.1667, 0.342, 0.0001], ["Ga", 0.3428, 0.675, 0.9975], ["Ga", 0.3378, 0.1708, 0.0016], ["Ga", 0.5027, 0.5049, 0.0033], ["Ga", 0.6743, 0.8406, 0.0002], ["Ga", 0.5044, 0.0067, 0.0008], ["Ga", 0.6688, 0.3422, 0.0], ["Ga", 0.8404, 0.6727, 0.0007], ["Ga", 0.838, 0.1763, 0.0004], ["N", 0.1765, 0.6761, 0.0119], ["N", 0.3362, 0.0035, 0.014], ["N", 0.1698, 0.1739, 0.0134], ["N", 0.3352, 0.5075, 0.0137], ["N", 0.5052, 0.8384, 0.0131], ["N", 0.5008, 0.3367, 0.015], ["N", 0.673, 0.6735, 0.014], ["N", 0.8375, 0.0084, 0.0141], ["N", 0.6693, 0.1734, 0.0136], ["N", 0.8373, 0.5066, 0.0152], ["N", 0.0073, 0.8404, 0.0132], ["N", 0.0035, 0.3424, 0.0146], ["Ga", 0.1686, 0.6684, 0.0548], ["Ga", 0.3331, 0.9995, 0.0558], ["Ga", 0.1671, 0.1678, 0.0556], ["Ga", 0.3329, 0.5012, 0.0558], ["Ga", 0.5002, 0.8333, 0.0554], ["Ga", 0.5005, 0.3332, 0.0564], ["Ga", 0.6684, 0.6682, 0.056], ["Ga", 0.8339, 0.0013, 0.0559], ["Ga", 0.6672, 0.1677, 0.0556], ["Ga", 0.8338, 0.5006, 0.0562], ["Ga", 0.0015, 0.8341, 0.0554], ["Ga", 0.0005, 0.3345, 0.056], ["N", 0.0, 0.5, 0.0696], ["N", 0.1667, 0.8333, 0.0696], ["N", 0.0, 0.0, 0.0696], ["N", 0.1667, 0.3333, 0.0696], ["N", 0.3333, 0.6667, 0.0696], ["N", 0.3333, 0.1667, 0.0696], ["N", 0.5, 0.5, 0.0696], ["N", 0.6667, 0.8333, 0.0696], ["N", 0.5, 0.0, 0.0696], ["N", 0.6667, 0.3333, 0.0696], ["N", 0.8333, 0.6667, 0.0696], ["N", 0.8333, 0.1667, 0.0696], ["Ga", 0.0, 0.5, 0.1116], ["Ga", 0.1667, 0.8333, 0.1116], ["Ga", 0.0, 0.0, 0.1116], ["Ga", 0.1667, 0.3333, 0.1116], ["Ga", 0.3333, 0.6667, 0.1116], ["Ga", 0.3333, 0.1667, 0.1116], ["Ga", 0.5, 0.5, 0.1116], ["Ga", 0.6667, 0.8333, 0.1116], ["Ga", 0.5, 0.0, 0.1116], ["Ga", 0.6667, 0.3333, 0.1116], ["Ga", 0.8333, 0.6667, 0.1116], ["Ga", 0.8333, 0.1667, 0.1116], ["N", 0.1667, 0.6667, 0.1254], ["N", 0.3333, 1.0, 0.1254], ["N", 0.1667, 0.1667, 0.1254], ["N", 0.3333, 0.5, 0.1254], ["N", 0.5, 0.8333, 0.1254], ["N", 0.5, 0.3333, 0.1254], ["N", 0.6667, 0.6667, 0.1254], ["N", 0.8333, 1.0, 0.1254], ["N", 0.6667, 0.1667, 0.1254], ["N", 0.8333, 0.5, 0.1254], ["N", 0.0, 0.8333, 0.1254], ["N", 1.0, 0.3333, 0.1254], ["Ga", 0.1667, 0.6667, 0.1674], ["Ga", 0.3333, 1.0, 0.1674], ["Ga", 0.1667, 0.1667, 0.1674], ["Ga", 0.3333, 0.5, 0.1674], ["Ga", 0.5, 0.8333, 0.1674], ["Ga", 0.5, 0.3333, 0.1674], ["Ga", 0.6667, 0.6667, 0.1674], ["Ga", 0.8333, 1.0, 0.1674], ["Ga", 0.6667, 0.1667, 0.1674], ["Ga", 0.8333, 0.5, 0.1674], ["Ga", 0.0, 0.8333, 0.1674], ["Ga", 1.0, 0.3333, 0.1674], ["N", 0.0, 0.5, 0.1812], ["N", 0.1667, 0.8333, 0.1812], ["N", 0.0, 0.0, 0.1812], ["N", 0.1667, 0.3333, 0.1812], ["N", 0.3333, 0.6667, 0.1812], ["N", 0.3333, 0.1667, 0.1812], ["N", 0.5, 0.5, 0.1812], ["N", 0.6667, 0.8333, 0.1812], ["N", 0.5, 0.0, 0.1812], ["N", 0.6667, 0.3333, 0.1812], ["N", 0.8333, 0.6667, 0.1812], ["N", 0.8333, 0.1667, 0.1812], ["Ga", 0.0, 0.5, 0.2232], ["Ga", 0.1667, 0.8333, 0.2232], ["Ga", 0.0, 0.0, 0.2232], ["Ga", 0.1667, 0.3333, 0.2232], ["Ga", 0.3333, 0.6667, 0.2232], ["Ga", 0.3333, 0.1667, 0.2232], ["Ga", 0.5, 0.5, 0.2232], ["Ga", 0.6667, 0.8333, 0.2232], ["Ga", 0.5, 0.0, 0.2232], ["Ga", 0.6667, 0.3333, 0.2232], ["Ga", 0.8333, 0.6667, 0.2232], ["Ga", 0.8333, 0.1667, 0.2232], ["N", 0.1667, 0.6667, 0.237], ["N", 0.3333, 1.0, 0.237], ["N", 0.1667, 0.1667, 0.237], ["N", 0.3333, 0.5, 0.237], ["N", 0.5, 0.8333, 0.237], ["N", 0.5, 0.3333, 0.237], ["N", 0.6667, 0.6667, 0.237], ["N", 0.8333, 1.0, 0.237], ["N", 0.6667, 0.1667, 0.237], ["N", 0.8333, 0.5, 0.237], ["N", 0.0, 0.8333, 0.237], ["N", 1.0, 0.3333, 0.237], ["H", 0.3333, 1.0, 0.2589], ["H", 0.1667, 0.1667, 0.2589], ["H", 0.3333, 0.5, 0.2589], ["H", 0.5, 0.8333, 0.2589], ["H", 0.6667, 0.6667, 0.2589], ["H", 0.6667, 0.1667, 0.2589], ["H", 0.8333, 0.5, 0.2589], ["H", 0.0, 0.8333, 0.2589], ["H", 1.0, 0.3333, 0.2589], ["O", 0.7762, 0.4826, 0.8769], ["O", 0.4276, 0.1077, 0.7024], ["O", 0.961, 0.4859, 0.7867], ["N", 0.532, 0.2264, 0.7988], ["O", 0.5379, 0.8583, 0.856], ["N", 0.3723, 0.8341, 0.6945], ["Hf", 0.8195, 0.2795, 0.6678], ["N", 0.6677, 0.3639, 0.9603], ["N", 0.7071, 0.6875, 0.8482], ["N", 0.8354, 0.665, 0.6461], ["Ga", 0.6337, 0.3035, 0.8816], ["O", 0.2022, 0.0813, 0.8049], ["O", 0.4773, 0.931, 0.7983], ["O", 0.6681, 0.3072, 0.6449], ["Ga", 0.0127, 0.6863, 0.9434], ["Hf", 0.9164, 0.0197, 0.7783], ["Ga", 0.8475, 0.7065, 0.8204], ["O", 0.2753, 0.9312, 0.7539], ["Ga", 0.0114, 0.3058, 0.9352], ["O", 0.5155, 0.4716, 0.6403], ["O", 0.5049, 0.5087, 0.9636], ["O", 0.869, 0.0916, 0.863], ["Ga", 0.7661, 0.178, 0.734], ["O", 0.1693, 0.9889, 0.6914], ["N", 0.3884, 0.4002, 0.8089], ["Ga", 0.3379, 0.2783, 0.8825], ["O", 0.4326, 0.9111, 0.9081], ["Ga", 0.1984, 0.3216, 0.8222], ["O", 0.1939, 0.481, 0.8032], ["O", 0.5822, 0.7637, 0.6921], ["O", 0.3812, 0.2565, 0.7498], ["O", 0.3216, 0.1437, 0.9614], ["Ga", 0.6002, 0.0039, 0.8837], ["O", 0.7655, 0.2249, 0.7952], ["O", 0.3215, 0.6423, 0.6425], ["O", 0.1725, 0.8431, 0.9566], ["O", 0.1812, 0.2449, 0.8595], ["Hf", 0.3704, 0.4174, 0.7192], ["O", 0.232, 0.1011, 0.9044], ["O", 0.2459, 0.7321, 0.8117], ["O", 0.6854, 0.8647, 0.9607], ["Ga", 0.8373, 0.965, 0.9345], ["Hf", 0.4009, 0.5704, 0.7817], ["Hf", 0.7536, 0.4045, 0.7821], ["O", 0.0068, 0.1494, 0.9168], ["Ga", 0.6659, 0.5215, 0.947], ["O", 0.0678, 0.0489, 0.7482], ["O", 0.5955, 0.0262, 0.7478], ["Ga", 0.5122, 0.3196, 0.6606], ["Ga", 0.9423, 0.5846, 0.6639], ["O", 0.0227, 0.725, 0.8238], ["O", 0.386, 0.6813, 0.9553], ["O", 0.1495, 0.851, 0.6421], ["O", 0.5246, 0.1978, 0.9118], ["Ga", 0.3695, 0.2353, 0.7895], ["Hf", 0.0136, 0.0596, 0.8772], ["O", 0.4717, 0.951, 0.6433], ["O", 0.0206, 0.2165, 0.8046], ["O", 0.6967, 0.117, 0.697], ["O", 0.3247, 0.3691, 0.915], ["Hf", 0.3145, 0.965, 0.6678], ["Ga", 0.0706, 0.5735, 0.8202], ["Ga", 0.5806, 0.1007, 0.7824], ["Ga", 0.5572, 0.482, 0.8336], ["Ga", 0.5063, 0.9997, 0.7127], ["Ga", 0.492, 0.161, 0.8375], ["O", 0.0015, 0.0001, 0.6412], ["O", 0.1565, 0.315, 0.6421], ["Ga", 0.9447, 0.4811, 0.8829], ["O", 0.5176, 0.7055, 0.8092], ["N", 0.9997, 0.4666, 0.6467], ["N", 0.8026, 0.5679, 0.747], ["O", 0.0141, 0.9167, 0.8521], ["O", 0.3714, 0.1553, 0.6444], ["Ga", 0.4701, 0.7917, 0.6631], ["O", 0.7778, 0.9877, 0.8115], ["O", 0.9266, 0.0138, 0.6923], ["N", 0.2908, 0.5195, 0.6962], ["O", 0.6211, 0.7772, 0.6405], ["N", 0.176, 0.3554, 0.9588], ["Ga", 0.6837, 0.43, 0.7182], ["Ga", 0.177, 0.4748, 0.6626], ["Ga", 0.2798, 0.6608, 0.7166], ["O", 0.3332, 0.9764, 0.8444], ["O", 0.8546, 0.2148, 0.9614], ["O", 0.8291, 0.4352, 0.695], ["Ga", 0.0327, 0.1689, 0.7178], ["O", 0.7121, 0.5187, 0.8091], ["Hf", 0.1816, 0.1781, 0.9406], ["O", 0.5408, 0.5754, 0.7524], ["O", 0.989, 0.2706, 0.6872], ["N", 0.9299, 0.1951, 0.7485], ["O", 0.4865, 0.9905, 0.961], ["Ga", 0.5307, 0.8676, 0.9403], ["O", 0.0904, 0.5469, 0.7361], ["O", 0.8024, 0.7441, 0.6972], ["O", 0.2163, 0.232, 0.7071], ["O", 0.6848, 0.9681, 0.9143], ["O", 0.3521, 0.6992, 0.7551], ["N", 0.9102, 0.3586, 0.9123], ["Hf", 0.6482, 0.6387, 0.6662], ["Hf", 0.814, 0.6875, 0.8877], ["Ga", 0.9974, 0.1514, 0.6575], ["N", 0.4914, 0.3176, 0.8593], ["Ga", 0.8138, 0.3554, 0.945], ["O", 0.2467, 0.4115, 0.7537], ["Ga", 0.7391, 0.6969, 0.7559], ["O", 0.8466, 0.676, 0.9604], ["N", 0.5506, 0.4356, 0.6943], ["Ga", 0.1533, 0.9275, 0.8282], ["Hf", 0.9855, 0.8513, 0.6733], ["O", 0.8896, 0.8846, 0.9047], ["N", 0.9809, 0.4263, 0.8468], ["Hf", 0.853, 0.2126, 0.8337], ["O", 0.6968, 0.2981, 0.7434], ["Ga", 0.3542, 0.501, 0.9443], ["Ga", 0.3206, 0.8229, 0.775], ["Hf", 0.2504, 0.0724, 0.7307], ["Ga", 0.6616, 0.8254, 0.8319], ["N", 0.0433, 0.7148, 0.6926], ["Ga", 0.4002, 0.854, 0.8333], ["O", 0.7674, 0.879, 0.7467], ["O", 0.9932, 0.5239, 0.9613], ["Hf", 0.0681, 0.3965, 0.7665], ["O", 0.9837, 0.6668, 0.9041], ["N", 0.6496, 0.1621, 0.8587], ["O", 0.6584, 0.595, 0.9128], ["O", 0.8548, 0.8066, 0.7881], ["Ga", 0.7539, 0.8803, 0.7075], ["O", 0.9998, 0.0237, 0.9609], ["Ga", 0.9677, 0.6081, 0.7247], ["Hf", 0.3781, 0.0358, 0.93], ["O", 0.8385, 0.1474, 0.64]]}, "structure_after_r2scan": {"lattice_angstrom": [[9.567, 5.524, 0.0], [-9.567, 5.524, 0.0], [0.0, 0.0, 46.538]], "sites_fractional": [["Ga", 0.9975, 0.49, 0.6054], ["Ga", 0.1596, 0.8281, 0.603], ["Ga", 0.9974, 0.9924, 0.6018], ["Ga", 0.1648, 0.3265, 0.6023], ["Ga", 0.329, 0.6602, 0.6029], ["Ga", 0.3338, 0.1599, 0.6037], ["Ga", 0.4982, 0.4927, 0.601], ["Ga", 0.6591, 0.822, 0.6019], ["Ga", 0.4945, 0.9891, 0.6037], ["Ga", 0.665, 0.3256, 0.6036], ["Ga", 0.8298, 0.6604, 0.6049], ["Ga", 0.83, 0.1577, 0.6004], ["N", 0.161, 0.6606, 0.5902], ["N", 0.33, 0.9931, 0.5895], ["N", 0.1676, 0.1608, 0.5896], ["N", 0.3308, 0.4939, 0.5891], ["N", 0.4948, 0.8259, 0.5885], ["N", 0.499, 0.3247, 0.589], ["N", 0.6655, 0.659, 0.5884], ["N", 0.8283, 0.9898, 0.5887], ["N", 0.6612, 0.1578, 0.5896], ["N", 0.8316, 0.4931, 0.5906], ["N", 0.9942, 0.8258, 0.5887], ["N", 0.998, 0.3268, 0.5886], ["Ga", 0.1656, 0.6658, 0.5479], ["Ga", 0.333, 0.9991, 0.5476], ["Ga", 0.1675, 0.1662, 0.5474], ["Ga", 0.3331, 0.4996, 0.5471], ["Ga", 0.4993, 0.8327, 0.547], ["Ga", 0.5001, 0.3318, 0.5472], ["Ga", 0.6676, 0.666, 0.547], ["Ga", 0.8326, 0.9982, 0.5469], ["Ga", 0.6653, 0.1655, 0.5474], ["Ga", 0.8336, 0.4996, 0.5482], ["Ga", 0.9989, 0.8318, 0.5472], ["Ga", 0.0003, 0.3337, 0.547], ["N", 0.0, 0.5, 0.5333], ["N", 0.1667, 0.8333, 0.5333], ["N", 0.0, 0.0, 0.5333], ["N", 0.1667, 0.3333, 0.5333], ["N", 0.3333, 0.6667, 0.5333], ["N", 0.3333, 0.1667, 0.5333], ["N", 0.5, 0.5, 0.5333], ["N", 0.6667, 0.8333, 0.5333], ["N", 0.5, 0.0, 0.5333], ["N", 0.6667, 0.3333, 0.5333], ["N", 0.8333, 0.6667, 0.5333], ["N", 0.8333, 0.1667, 0.5333], ["Ga", 0.0, 0.5, 0.4913], ["Ga", 0.1667, 0.8333, 0.4913], ["Ga", 0.0, 0.0, 0.4913], ["Ga", 0.1667, 0.3333, 0.4913], ["Ga", 0.3333, 0.6667, 0.4913], ["Ga", 0.3333, 0.1667, 0.4913], ["Ga", 0.5, 0.5, 0.4913], ["Ga", 0.6667, 0.8333, 0.4913], ["Ga", 0.5, 0.0, 0.4913], ["Ga", 0.6667, 0.3333, 0.4913], ["Ga", 0.8333, 0.6667, 0.4913], ["Ga", 0.8333, 0.1667, 0.4913], ["N", 0.1667, 0.6667, 0.4775], ["N", 0.3333, 1.0, 0.4775], ["N", 0.1667, 0.1667, 0.4775], ["N", 0.3333, 0.5, 0.4775], ["N", 0.5, 0.8333, 0.4775], ["N", 0.5, 0.3333, 0.4775], ["N", 0.6667, 0.6667, 0.4775], ["N", 0.8333, 1.0, 0.4775], ["N", 0.6667, 0.1667, 0.4775], ["N", 0.8333, 0.5, 0.4775], ["N", 0.0, 0.8333, 0.4775], ["N", 1.0, 0.3333, 0.4775], ["Ga", 0.1667, 0.6667, 0.4355], ["Ga", 0.3333, 1.0, 0.4355], ["Ga", 0.1667, 0.1667, 0.4355], ["Ga", 0.3333, 0.5, 0.4355], ["Ga", 0.5, 0.8333, 0.4355], ["Ga", 0.5, 0.3333, 0.4355], ["Ga", 0.6667, 0.6667, 0.4355], ["Ga", 0.8333, 1.0, 0.4355], ["Ga", 0.6667, 0.1667, 0.4355], ["Ga", 0.8333, 0.5, 0.4355], ["Ga", 0.0, 0.8333, 0.4355], ["Ga", 1.0, 0.3333, 0.4355], ["N", 0.0, 0.5, 0.4217], ["N", 0.1667, 0.8333, 0.4217], ["N", 0.0, 0.0, 0.4217], ["N", 0.1667, 0.3333, 0.4217], ["N", 0.3333, 0.6667, 0.4217], ["N", 0.3333, 0.1667, 0.4217], ["N", 0.5, 0.5, 0.4217], ["N", 0.6667, 0.8333, 0.4217], ["N", 0.5, 0.0, 0.4217], ["N", 0.6667, 0.3333, 0.4217], ["N", 0.8333, 0.6667, 0.4217], ["N", 0.8333, 0.1667, 0.4217], ["Ga", 0.0, 0.5, 0.3797], ["Ga", 0.1667, 0.8333, 0.3797], ["Ga", 0.0, 0.0, 0.3797], ["Ga", 0.1667, 0.3333, 0.3797], ["Ga", 0.3333, 0.6667, 0.3797], ["Ga", 0.3333, 0.1667, 0.3797], ["Ga", 0.5, 0.5, 0.3797], ["Ga", 0.6667, 0.8333, 0.3797], ["Ga", 0.5, 0.0, 0.3797], ["Ga", 0.6667, 0.3333, 0.3797], ["Ga", 0.8333, 0.6667, 0.3797], ["Ga", 0.8333, 0.1667, 0.3797], ["N", 0.1667, 0.6667, 0.3659], ["N", 0.3333, 1.0, 0.3659], ["N", 0.1667, 0.1667, 0.3659], ["N", 0.3333, 0.5, 0.3659], ["N", 0.5, 0.8333, 0.3659], ["N", 0.5, 0.3333, 0.3659], ["N", 0.6667, 0.6667, 0.3659], ["N", 0.8333, 1.0, 0.3659], ["N", 0.6667, 0.1667, 0.3659], ["N", 0.8333, 0.5, 0.3659], ["N", 0.0, 0.8333, 0.3659], ["N", 1.0, 0.3333, 0.3659], ["H", 0.3333, 1.0, 0.344], ["H", 0.1667, 0.1667, 0.344], ["H", 0.3333, 0.5, 0.344], ["H", 0.5, 0.8333, 0.344], ["H", 0.6667, 0.6667, 0.344], ["H", 0.6667, 0.1667, 0.344], ["H", 0.8333, 0.5, 0.344], ["H", 0.0, 0.8333, 0.344], ["H", 1.0, 0.3333, 0.344], ["Ga", 0.0026, 0.5107, 0.0005], ["Ga", 0.1729, 0.8435, 0.9971], ["Ga", 1.0, 0.0058, 0.0003], ["Ga", 0.1653, 0.343, 0.0], ["Ga", 0.3417, 0.6761, 0.9973], ["Ga", 0.3357, 0.1713, 0.0013], ["Ga", 0.5008, 0.5056, 0.0033], ["Ga", 0.6729, 0.8419, 1.0], ["Ga", 0.5029, 0.0076, 0.0005], ["Ga", 0.6672, 0.3435, 0.9996], ["Ga", 0.8392, 0.6738, 0.0005], ["Ga", 0.8366, 0.1776, 0.0002], ["N", 0.1756, 0.6773, 0.0118], ["N", 0.3349, 0.0044, 0.0138], ["N", 0.1682, 0.1745, 0.0133], ["N", 0.334, 0.5089, 0.0137], ["N", 0.504, 0.8395, 0.0131], ["N", 0.4992, 0.3374, 0.0149], ["N", 0.6718, 0.6746, 0.0139], ["N", 0.8363, 0.0096, 0.014], ["N", 0.668, 0.1747, 0.0134], ["N", 0.8363, 0.5078, 0.0151], ["N", 0.0063, 0.8415, 0.013], ["N", 0.0022, 0.3436, 0.0144], ["Ga", 0.1685, 0.6685, 0.0547], ["Ga", 0.3329, 0.9996, 0.0557], ["Ga", 0.1668, 0.1678, 0.0555], ["Ga", 0.3326, 0.5014, 0.0558], ["Ga", 0.5001, 0.8335, 0.0553], ["Ga", 0.5003, 0.3332, 0.0563], ["Ga", 0.6684, 0.6684, 0.0559], ["Ga", 0.8338, 0.0014, 0.0558], ["Ga", 0.667, 0.1679, 0.0555], ["Ga", 0.8336, 0.5007, 0.0561], ["Ga", 0.0014, 0.8342, 0.0553], ["Ga", 0.0002, 0.3347, 0.0559], ["N", 0.0, 0.5, 0.0696], ["N", 0.1667, 0.8333, 0.0696], ["N", 0.0, 0.0, 0.0696], ["N", 0.1667, 0.3333, 0.0696], ["N", 0.3333, 0.6667, 0.0696], ["N", 0.3333, 0.1667, 0.0696], ["N", 0.5, 0.5, 0.0696], ["N", 0.6667, 0.8333, 0.0696], ["N", 0.5, 0.0, 0.0696], ["N", 0.6667, 0.3333, 0.0696], ["N", 0.8333, 0.6667, 0.0696], ["N", 0.8333, 0.1667, 0.0696], ["Ga", 0.0, 0.5, 0.1116], ["Ga", 0.1667, 0.8333, 0.1116], ["Ga", 0.0, 0.0, 0.1116], ["Ga", 0.1667, 0.3333, 0.1116], ["Ga", 0.3333, 0.6667, 0.1116], ["Ga", 0.3333, 0.1667, 0.1116], ["Ga", 0.5, 0.5, 0.1116], ["Ga", 0.6667, 0.8333, 0.1116], ["Ga", 0.5, 0.0, 0.1116], ["Ga", 0.6667, 0.3333, 0.1116], ["Ga", 0.8333, 0.6667, 0.1116], ["Ga", 0.8333, 0.1667, 0.1116], ["N", 0.1667, 0.6667, 0.1254], ["N", 0.3333, 1.0, 0.1254], ["N", 0.1667, 0.1667, 0.1254], ["N", 0.3333, 0.5, 0.1254], ["N", 0.5, 0.8333, 0.1254], ["N", 0.5, 0.3333, 0.1254], ["N", 0.6667, 0.6667, 0.1254], ["N", 0.8333, 1.0, 0.1254], ["N", 0.6667, 0.1667, 0.1254], ["N", 0.8333, 0.5, 0.1254], ["N", 0.0, 0.8333, 0.1254], ["N", 1.0, 0.3333, 0.1254], ["Ga", 0.1667, 0.6667, 0.1674], ["Ga", 0.3333, 1.0, 0.1674], ["Ga", 0.1667, 0.1667, 0.1674], ["Ga", 0.3333, 0.5, 0.1674], ["Ga", 0.5, 0.8333, 0.1674], ["Ga", 0.5, 0.3333, 0.1674], ["Ga", 0.6667, 0.6667, 0.1674], ["Ga", 0.8333, 1.0, 0.1674], ["Ga", 0.6667, 0.1667, 0.1674], ["Ga", 0.8333, 0.5, 0.1674], ["Ga", 0.0, 0.8333, 0.1674], ["Ga", 1.0, 0.3333, 0.1674], ["N", 0.0, 0.5, 0.1812], ["N", 0.1667, 0.8333, 0.1812], ["N", 0.0, 0.0, 0.1812], ["N", 0.1667, 0.3333, 0.1812], ["N", 0.3333, 0.6667, 0.1812], ["N", 0.3333, 0.1667, 0.1812], ["N", 0.5, 0.5, 0.1812], ["N", 0.6667, 0.8333, 0.1812], ["N", 0.5, 0.0, 0.1812], ["N", 0.6667, 0.3333, 0.1812], ["N", 0.8333, 0.6667, 0.1812], ["N", 0.8333, 0.1667, 0.1812], ["Ga", 0.0, 0.5, 0.2232], ["Ga", 0.1667, 0.8333, 0.2232], ["Ga", 0.0, 0.0, 0.2232], ["Ga", 0.1667, 0.3333, 0.2232], ["Ga", 0.3333, 0.6667, 0.2232], ["Ga", 0.3333, 0.1667, 0.2232], ["Ga", 0.5, 0.5, 0.2232], ["Ga", 0.6667, 0.8333, 0.2232], ["Ga", 0.5, 0.0, 0.2232], ["Ga", 0.6667, 0.3333, 0.2232], ["Ga", 0.8333, 0.6667, 0.2232], ["Ga", 0.8333, 0.1667, 0.2232], ["N", 0.1667, 0.6667, 0.237], ["N", 0.3333, 1.0, 0.237], ["N", 0.1667, 0.1667, 0.237], ["N", 0.3333, 0.5, 0.237], ["N", 0.5, 0.8333, 0.237], ["N", 0.5, 0.3333, 0.237], ["N", 0.6667, 0.6667, 0.237], ["N", 0.8333, 1.0, 0.237], ["N", 0.6667, 0.1667, 0.237], ["N", 0.8333, 0.5, 0.237], ["N", 0.0, 0.8333, 0.237], ["N", 1.0, 0.3333, 0.237], ["H", 0.3333, 1.0, 0.2589], ["H", 0.1667, 0.1667, 0.2589], ["H", 0.3333, 0.5, 0.2589], ["H", 0.5, 0.8333, 0.2589], ["H", 0.6667, 0.6667, 0.2589], ["H", 0.6667, 0.1667, 0.2589], ["H", 0.8333, 0.5, 0.2589], ["H", 0.0, 0.8333, 0.2589], ["H", 1.0, 0.3333, 0.2589], ["O", 0.7681, 0.4851, 0.8783], ["O", 0.4235, 0.1129, 0.7022], ["O", 0.9534, 0.4908, 0.7871], ["N", 0.5266, 0.2327, 0.7989], ["O", 0.5293, 0.8605, 0.8556], ["N", 0.3657, 0.8369, 0.6945], ["Hf", 0.8111, 0.2788, 0.6685], ["N", 0.6636, 0.3664, 0.9598], ["N", 0.7, 0.6914, 0.8488], ["N", 0.8287, 0.6665, 0.6461], ["Ga", 0.6264, 0.305, 0.8822], ["O", 0.1951, 0.0849, 0.8042], ["O", 0.4715, 0.9381, 0.7988], ["O", 0.663, 0.3082, 0.6448], ["Ga", 0.0092, 0.6886, 0.943], ["Hf", 0.9107, 0.0218, 0.7783], ["Ga", 0.8418, 0.7136, 0.8211], ["O", 0.2747, 0.9383, 0.7533], ["Ga", 0.0088, 0.3108, 0.9352], ["O", 0.5111, 0.4733, 0.6401], ["O", 0.4998, 0.5089, 0.9636], ["O", 0.8631, 0.0967, 0.8635], ["Ga", 0.7586, 0.1798, 0.7343], ["O", 0.1642, 0.9891, 0.6917], ["N", 0.3825, 0.4061, 0.8091], ["Ga", 0.3314, 0.2812, 0.8822], ["O", 0.4245, 0.9108, 0.9078], ["Ga", 0.193, 0.3291, 0.8223], ["O", 0.1879, 0.4878, 0.8038], ["O", 0.5768, 0.7666, 0.6918], ["O", 0.3743, 0.2605, 0.7499], ["O", 0.315, 0.1441, 0.9613], ["Ga", 0.5929, 0.0061, 0.8835], ["O", 0.7605, 0.23, 0.7958], ["O", 0.3149, 0.643, 0.6425], ["O", 0.1701, 0.8453, 0.9562], ["O", 0.1745, 0.2494, 0.8595], ["Hf", 0.361, 0.4222, 0.7193], ["O", 0.2241, 0.1039, 0.9038], ["O", 0.2402, 0.7387, 0.8119], ["O", 0.6813, 0.8678, 0.9606], ["Ga", 0.8321, 0.9687, 0.9343], ["Hf", 0.3932, 0.576, 0.7815], ["Hf", 0.7461, 0.4094, 0.7827], ["O", 0.001, 0.1529, 0.9168], ["Ga", 0.6617, 0.5249, 0.9472], ["O", 0.0611, 0.0495, 0.7482], ["O", 0.5884, 0.0287, 0.7483], ["Ga", 0.5066, 0.3218, 0.6608], ["Ga", 0.9331, 0.5846, 0.6643], ["O", 0.0162, 0.7297, 0.8242], ["O", 0.3826, 0.6826, 0.9552], ["O", 0.1448, 0.8531, 0.6423], ["O", 0.5158, 0.1971, 0.912], ["Ga", 0.3636, 0.2409, 0.7897], ["Hf", 0.0074, 0.0638, 0.877], ["O", 0.4653, 0.9513, 0.643], ["O", 0.0156, 0.225, 0.804], ["O", 0.6888, 0.1181, 0.6974], ["O", 0.3175, 0.3721, 0.9145], ["Hf", 0.3101, 0.9693, 0.6678], ["Ga", 0.0648, 0.579, 0.8202], ["Ga", 0.5757, 0.1072, 0.7826], ["Ga", 0.5514, 0.488, 0.8339], ["Ga", 0.4974, 0.0012, 0.7135], ["Ga", 0.486, 0.1675, 0.8375], ["O", 0.9956, 0.0016, 0.6414], ["O", 0.1486, 0.3162, 0.6422], ["Ga", 0.9394, 0.4863, 0.8831], ["O", 0.5212, 0.7139, 0.8072], ["N", 0.9915, 0.4678, 0.6468], ["N", 0.7897, 0.5672, 0.7472], ["O", 0.0032, 0.9236, 0.8502], ["O", 0.3669, 0.1578, 0.644], ["Ga", 0.4625, 0.7923, 0.6634], ["O", 0.7747, 0.9942, 0.812], ["O", 0.9197, 0.0146, 0.6925], ["N", 0.28, 0.5225, 0.6964], ["O", 0.6133, 0.7753, 0.64], ["N", 0.1726, 0.357, 0.9588], ["Ga", 0.6703, 0.4266, 0.7189], ["Ga", 0.1682, 0.4768, 0.6628], ["Ga", 0.2657, 0.6631, 0.7165], ["O", 0.3256, 0.9839, 0.8445], ["O", 0.8511, 0.2177, 0.9612], ["O", 0.8173, 0.4325, 0.6956], ["Ga", 0.0254, 0.1706, 0.718], ["O", 0.7062, 0.5249, 0.8095], ["Hf", 0.1764, 0.1794, 0.9401], ["O", 0.5291, 0.5782, 0.7515], ["O", 0.981, 0.2712, 0.6874], ["N", 0.9222, 0.1956, 0.7485], ["O", 0.4818, 0.9909, 0.9609], ["Ga", 0.5256, 0.8685, 0.94], ["O", 0.0766, 0.5421, 0.7362], ["O", 0.7953, 0.7457, 0.6975], ["O", 0.2093, 0.235, 0.7069], ["O", 0.6781, 0.969, 0.9139], ["O", 0.3402, 0.7019, 0.7552], ["N", 0.9051, 0.3608, 0.912], ["Hf", 0.6415, 0.6399, 0.6664], ["Hf", 0.8049, 0.6893, 0.8882], ["Ga", 0.9902, 0.1524, 0.6578], ["N", 0.4869, 0.3228, 0.8595], ["Ga", 0.8109, 0.3586, 0.945], ["O", 0.2372, 0.4143, 0.7539], ["Ga", 0.7287, 0.6978, 0.7563], ["O", 0.8437, 0.6781, 0.9601], ["N", 0.5423, 0.4373, 0.6942], ["Ga", 0.1463, 0.933, 0.828], ["Hf", 0.9792, 0.8534, 0.6741], ["O", 0.8843, 0.888, 0.9044], ["N", 0.973, 0.4314, 0.8469], ["Hf", 0.8464, 0.2167, 0.8341], ["O", 0.6881, 0.298, 0.7444], ["Ga", 0.3503, 0.502, 0.9441], ["Ga", 0.3165, 0.8298, 0.7752], ["Hf", 0.2448, 0.0766, 0.7308], ["Ga", 0.6562, 0.8304, 0.832], ["N", 0.0343, 0.7132, 0.6932], ["Ga", 0.3927, 0.8619, 0.8337], ["O", 0.7603, 0.8818, 0.7469], ["O", 0.9908, 0.5268, 0.961], ["Hf", 0.0582, 0.3964, 0.7675], ["O", 0.9811, 0.6724, 0.9036], ["N", 0.6423, 0.1655, 0.8586], ["O", 0.65, 0.5995, 0.9134], ["O", 0.848, 0.8095, 0.7881], ["Ga", 0.7466, 0.8817, 0.7079], ["O", 0.9954, 0.0248, 0.9606], ["Ga", 0.954, 0.6039, 0.7249], ["Hf", 0.3705, 0.0337, 0.9301], ["O", 0.8318, 0.149, 0.6401]]}, "definitions": "The barrier for holes is the channel's valence edge less the insulator's, and that for electrons is the insulator's conduction edge less the channel's. By our own rule, the glass's valence edge passes over one filled level for every 20 anions, which in oxides usually puts it 0.2 to 0.7 eV under the highest, and with nitrogen can put it further. Its conduction edge passes over up to as many empty levels that are spread over fewer than ten atoms.", "run_times": ["r²SCAN and HSE06 on the channel's crystal (4 atoms): 11 s on 16 vCPUs (Intel Xeon).", "melt, quench and vibrations of the glass with PET-MAD, 6 runs (115 atoms): 919 to 2,031 s each on 4 vCPUs (AMD EPYC, Intel Xeon).", "r²SCAN relaxation of the glass in the DFT code, 6 runs (115 atoms): 330 to 796 s each on 16 vCPUs (Intel Xeon).", "levels of the glass in the DFT code, once with HSE06 and twice with dielectric-dependent PBE0, 6 runs (115 atoms): 589 to 948 s each on 16 vCPUs (Intel Xeon).", "melt and quench of the insulator on the channel with PET-MAD, 10 runs (301 atoms): 1,231 to 2,508 s each on 16 vCPUs (AMD EPYC).", "r²SCAN relaxation of the stack in the DFT code, 10 runs (391 atoms): 452 to 1,225 s each on 16 vCPUs (AMD EPYC, Intel Xeon)."]}